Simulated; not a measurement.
{"formula": "NbFeGa", "space_group": "Imma", "property": "magnetic moments under pressure", "method": {"name": "r²SCAN, from cells of slightly less and more volume with the shape and atoms relaxed, at 0 K", "program": "dft", "known_error": "In our tests of r²SCAN on three strongly magnetic metals, the net moment's fall with pressure was within 12% of the measured one in two of them, but three times too small in YFe₂, and in 29 crystals whose d ln m/d ln V was 1 or more, another meta-GGA found no magnetic order in half, and typically differed by a factor of two in the rest."}, "notes": ["The remaining notes are on the crystal's structure and ground state.", "r²SCAN puts the magnetic metals Cr, Fe and Co too low in energy beside many of their compounds, so one that has been made can seem unstable, most of all where that element is among its competing phases.", "r²SCAN can give a metal moments that are too large, or that the real one lacks, and can choose the wrong order."], "values": {"log_moment_slope_with_log_volume": 1.6, "hydrostatic_bulk_modulus_GPa": 164}, "structure": {"cell": {"a": 4.879, "b": 5.056, "c": 7.01}, "sites": [["Nb", "4e", 0, 0.25, 0.6264], ["Fe", "4c", 0.25, 0.25, 0.25], ["Ga", "4a", 0, 0, 0]], "relaxed_in": "r²SCAN", "starting_structure": "a calculated one from the Alexandria database"}, "ground_state": {"method": "r²SCAN", "program": "dft", "energy_above_hull_meV_per_atom": 22, "magnetic_order": "ferromagnetic"}, "notes_on_the_results": {"notes": ["With 2% less and more volume (steps of 0.02 in ln V), and the shape and atoms relaxed, in the same magnetic order, the pressure changes by +3.49 and −3.09 GPa, which is a bulk modulus of 164 GPa. Each 1% of volume changes a by 0.31%, b by 0.32% and c by 0.38%.", "The integral of the spin density's size, which is 0.96 μB per atom, changes by −2.94% when squeezed and by +3.47% when stretched, so d ln m/d ln V is 1.60. The net moment changes by −0.051 and +0.068 μB per formula unit."]}, "run_times": {"this_property": ["r²SCAN relaxation in a fixed cell, 6 runs (6 atoms, 10×10×10 k-mesh, spin-polarised): from 12 s (3 steps) to 48 s (2 steps) on 16 vCPUs, summing to 2.5 min."]}}